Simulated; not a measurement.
{"formula": "C14H10ClP", "space_group": "P2_1", "property": "effective masses", "method": {"name": "r²SCAN+rVV10 without spin–orbit coupling or phonons, as the bare bands' conductivity masses, averaged over each edge's carriers at 300 K", "program": "The DFT code and BoltzTraP2 26.3.1"}, "notes": ["A carrier's mass is the harmonic mean over directions.", "The distance to the next band is the least at one k-point, among the states within 0.1 eV of the edge.", "A density-of-states mass gives the effective density of states at 300 K, and can lie under the conductivity mass where a band isn't parabolic.", "Values are capped at 50 mₑ. A heavier mass is only rough, and the interpolation's noise can make it far too light.", "Coordinates of k are in the reciprocal axes of the conventional cell.", "The remaining notes are on the crystal's structure and ground state.", "In a crystal of molecules, the gap in r²SCAN+rVV10 was typically 35 to 45% narrower than by G₀W₀ in our tests."], "caution": "Some of these results are doubtful; see the notes after them.", "values": {"electron_mass_mₑ": 2.9, "electron_masses_by_direction_mₑ": {"at 3° from a": 1.7, "along b": 3.6, "at 3° from the normal to the ab plane": 6.0}, "electron_density_of_states_mass_mₑ": 3.7, "effective_density_of_conduction_states_at_300_K_per_cm3": 1.8e+20, "conduction_bottom_at": "Γ", "distance_to_the_next_conduction_band_eV": 0.01, "hole_mass_mₑ": 27, "hole_masses_by_direction_mₑ": {"along b": 16, "along a": 24, "normal to the ab plane": "over 50"}, "hole_density_of_states_mass_mₑ": 12, "effective_density_of_valence_states_at_300_K_per_cm3": 9.8e+20, "valence_top_at": "zone-boundary point k = (0, 0, 0.5)", "distance_to_the_next_valence_band_eV": 0.0}, "structure": {"cell": {"a": 8.275, "b": 5.994, "c": 11.56, "beta": 109.14}, "sites": [["C", "2a", 0.045, 0, 0.2788], ["C", "2a", 0.0703, 0.8402, 0.6052], ["C", "2a", 0.0957, 0.3504, 0.3903], ["C", "2a", 0.1193, 0.4885, 0.7149], ["C", "2a", 0.1424, 0.8296, 0.2306], ["C", "2a", 0.1516, 0.1824, 0.33], ["C", "2a", 0.1703, 0.8744, 0.014], ["C", "2a", 0.1768, 0.6617, 0.6581], ["C", "2a", 0.2033, 0.9369, 0.1346], ["C", "2a", 0.2462, 0.9971, 0.9424], ["C", "2a", 0.3084, 0.1203, 0.1841], ["C", "2a", 0.3265, 0.1487, 0.3176], ["C", "2a", 0.351, 0.1783, 0.9914], ["C", "2a", 0.3821, 0.2427, 0.1131], ["H", "2a", 0.0823, 0.6668, 0.2088], ["H", "2a", 0.0896, 0.7316, 0.9761], ["H", "2a", 0.116, 0.9711, 0.5589], ["H", "2a", 0.1799, 0.486, 0.4347], ["H", "2a", 0.2008, 0.3471, 0.7526], ["H", "2a", 0.2245, 0.9468, 0.8484], ["H", "2a", 0.3054, 0.6553, 0.6533], ["H", "2a", 0.4123, 0.27, 0.9363], ["H", "2a", 0.4256, 0.2615, 0.3713], ["H", "2a", 0.4637, 0.3843, 0.1506], ["P", "2a", 0.3341, 0.8525, 0.3759], ["Cl", "2a", 0.4628, 0.2047, 0.6682]], "relaxed_in": "r²SCAN+rVV10", "starting_structure": "a measured one from the Crystallography Open Database"}, "ground_state": {"method": "r²SCAN+rVV10", "program": "dft", "energy_above_hull_meV_per_atom": 185, "magnetic_order": "none"}, "notes_on_the_results": {"notes": ["The valence band comes within 0.02 eV of its top at Γ too.", "Holes, whose edge lies at the zone-boundary point k = (0, 0, 0.5): 15.5 mₑ along b, 24.4 along a and 220 normal to the ab plane, with a harmonic mean of 27.3. Their band comes within 0.02 eV of that edge at Γ, where the gap counts as direct. Their density-of-states mass, with all bands and valleys, is 11.5 mₑ. At the edge's own wavevector, the next band lies 0.10 eV lower. Among the states within 0.1 eV of the edge, that vertical distance falls to zero."], "on_the_method": {"known_error": "We have no test on crystals of molecules or on bands as narrow as its holes', whose masses depend strongly on the functional, and whose real carriers often hop as small polarons."}}, "run_times": {"this_property": ["r²SCAN+rVV10 single point with band energies, 5 runs (52 atoms, 24 k-points): from 29 s (bands at 221 k-points) to 2.7 min (bands at 320 k-points) on 16 vCPUs, summing to 6.8 min.", "BoltzTraP2, band interpolation and Boltzmann transport (52 atoms, 7 bands, 488 irreducible k-points): 3 s on 4 vCPUs (Intel Xeon).", "Together these used 1.8 vCPU-hours."]}}